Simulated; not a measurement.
{"formula": "CsCrAs2O7", "space_group": "P2_1/c", "property": "altermagnetism and spin splitting", "method": {"name": "r²SCAN+U (U = 1 eV on Cr)", "program": "dft", "known_error": "Its classing of a given order agreed with a second analysis for all 137 antiferromagnets in our tests, so it is as sure as the calculated order and structure."}, "notes": ["These values belong to the calculated collinear order, which may well not be the real one, and another order would have others.", "The remaining notes are on the crystal's structure and ground state.", "In our tests on oxides, the gap in r²SCAN with a U missed measured ones by 0.5 eV on average, and was about as often too wide as too narrow.", "r²SCAN+U can choose the wrong magnetic order, or give one to a crystal that really has none."], "caution": "Some of these results are doubtful; see the notes after them.", "structure": {"cell": {"a": 7.94, "b": 10.115, "c": 8.685, "beta": 105.92}, "sites": [["Cs", "4e", 0.1792, 0.1965, 0.0441], ["Cr", "4e", 0.2393, 0.6009, 0.2668], ["As", "4e", 0.1358, 0.5895, 0.8408], ["As", "4e", 0.4304, 0.6315, 0.686], ["O", "4e", 0.0169, 0.5074, 0.276], ["O", "4e", 0.0968, 0.7404, 0.7587], ["O", "4e", 0.1523, 0.5804, 0.0334], ["O", "4e", 0.2956, 0.6054, 0.505], ["O", "4e", 0.3372, 0.5361, 0.8134], ["O", "4e", 0.3655, 0.075, 0.7817], ["O", "4e", 0.4414, 0.7116, 0.2531]], "relaxed_in": "r²SCAN+U (U = 1 eV on Cr)", "starting_structure": "a measured one from the Crystallography Open Database"}, "values": {"is_altermagnet": false, "largest_spin_moment_within_a_sphere_μB": 2.43, "best_other_order_less_best_altermagnet_meV_per_magnetic_atom": -0.4}, "ground_state": {"method": "r²SCAN+U", "program": "dft", "energy_above_hull_meV_per_atom": 0, "magnetic_order": "antiferromagnetic"}, "notes_on_the_results": {"notes": ["In the calculated order, spins are parallel out to 5.29 Å, and opposed in all of the Cr–Cr pairs at 5.34 Å and in none at 5.52 Å. The real crystal's pattern can be another.", "It isn't an altermagnet, since a translation takes one spin's atoms to the other's, which makes the two spins' bands the same at every k-point. Of the orders that were searched, the best altermagnet lies within 0.5 meV per Cr of it, which is too close to rank. That compares the best order of each sort on the structure and k-points of the search's rougher runs, and so leaves out what each gains by relaxing."]}}